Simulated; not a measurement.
{"material": "amorphous Si₆₈B₁₇Al₉Ba₆ oxynitride with 21% N", "family": "silicate glasses and oxynitrides", "design": {"base": "Si", "second": "Al", "second_percent": 9, "third": "Ba", "third_percent": 6, "fourth": "B", "fourth_percent": 17, "nitrogen": 21}, "nominal_atomic_percent": {"Al": 3.41, "B": 6.44, "Ba": 2.27, "N": 13.04, "O": 49.05, "Si": 25.78}, "method": "One cell of this glass, which learned potentials quenched from the melt and DFT then relaxed. One cell's values scatter about the glass's. Springs kept the hot anions from pairing. So fast a quench leaves more disorder than a real glass has, and the composition may really crystallise or unmix. VASP then calculated the cells in r²SCAN+rVV10 at one k-point, without spin. A learned potential proposes how the ions follow a strain or a field, and directions in which it slides are pinned. That can leave one cell's modulus a fifth too high. The moduli are Voigt's averages, an upper bound. Neighbours are counted within 1.32 times the cation's usual distance to its three nearest anions, and their means are over the cations. The mean bond length averages each kind of bond's median. The formation energy is from the elements' crystals and molecules, with no correction. The electrons' responses are plain r²SCAN's. The spectrum is of independent electrons on a finer mesh, with the empty bands raised by HSE06's shift. Tauc's line is fitted where α is 30,000 to 200,000 per cm, and no gap is given where it ends well below the cells' lowest transitions. The index is at 633 nm, from ε∞ in a finite field, with that spectrum's dispersion.", "check_against_measurements": {"summary": "Against measurements on dense films and bulk glasses of oxides and oxynitrides, this method's mean error, and its root-mean-square error in a change, were: density 1% low and 5% (45 cases); Young's modulus 18% low and 21% (29 cases); index 1% high and 3% (34 cases); dielectric constant κ 3% low and 37% (76 cases); Tauc gap 13% low and 23% (31 cases, and 1 with no value). Over amorphous materials of all sorts, they were 1% high and 2% for 50 bond lengths, and 1% high and 13% for 53 coordination numbers. No formation energy or thermal conductivity was compared.", "properties": {"density": {"bar": "met", "least_change_taken_as_resolved": "12%"}, "Young's modulus": {"bar": "missed, with an error in a change of 21% (23% among films), against a bar of 11% and 64% for predicting no change", "least_change_taken_as_resolved": "26%"}, "refractive index": {"bar": "missed, with an error in a change of 4.1% among films, against a bar of 3.5% and 19% for predicting no change", "least_change_taken_as_resolved": "7%"}, "dielectric constant κ": {"bar": "missed, with an error in a change of 37% (45% among films), against a bar of 15% and 90% for predicting no change", "least_change_taken_as_resolved": "57%"}, "Tauc gap": {"bar": "missed, with an error in a change of 23%, against a bar of 9% and 39% for predicting no change", "least_change_taken_as_resolved": "26%"}, "mean bond length": {"bar": "missed, with an error in a change of 2.7% among films, against a bar of 2% and 22% for predicting no change", "least_change_taken_as_resolved": "4%"}, "mean coordination number": {"bar": "missed, with an error in a change of 13% (15% among films), against a bar of 10% and 69% for predicting no change", "least_change_taken_as_resolved": "17%"}}}, "caution": "Some of these results are doubtful; see the notes after them.", "atoms_in_the_cell": {"Al": 3, "B": 6, "Ba": 3, "N": 13, "O": 49, "Si": 26}, "density_g_per_cm3": 2.59, "youngs_modulus_gpa": 69.743, "mean_coordination": 4.105, "mean_bond_length_angstrom": 1.8, "formation_energy_ev_per_atom": -2.507, "static_dielectric_constant": 5.263, "refractive_index": 1.584, "tauc_gap_ev": 5.895, "bulk_modulus_gpa": 49.398, "shear_modulus_gpa": 27.573, "electronic_dielectric_constant": 2.469, "hse06_gap_between_levels_at_gamma_ev": 5.206, "failures": [], "structure_from_the_learned_potential": {"cubic_cell_side_angstrom": 11.302, "positions_angstrom": {"Al": [[2.034, 2.02, 10.555], [10.999, 5.138, 2.285], [7.264, 0.96, 4.977]], "B": [[9.395, 2.208, 10.418], [2.769, 0.048, 9.1], [10.713, 2.246, 2.885], [7.321, 6.983, 8.389], [11.163, 3.835, 10.402], [11.096, 4.568, 7.993]], "Ba": [[2.751, 5.367, 8.946], [1.768, 4.639, 4.898], [3.464, 8.905, 2.319]], "N": [[0.836, 3.215, 11.222], [7.748, 10.506, 10.907], [7.553, 2.611, 4.176], [3.451, 0.186, 3.054], [7.969, 2.009, 10.508], [6.217, 5.066, 3.739], [5.2, 9.035, 11.272], [10.13, 3.597, 2.789], [1.516, 0.683, 9.426], [10.008, 0.9, 10.105], [0.836, 1.967, 2.795], [7.945, 0.423, 8.23], [3.756, 6.727, 4.066]], "O": [[5.608, 2.001, 8.72], [9.656, 1.354, 2.902], [5.493, 1.958, 0.039], [9.971, 10.301, 1.328], [7.726, 5.055, 6.106], [7.418, 5.639, 8.649], [3.013, 10.461, 8.085], [1.662, 8.272, 7.964], [5.079, 2.34, 3.091], [7.164, 6.546, 0.927], [7.948, 7.48, 7.292], [0.768, 4.405, 7.133], [0.518, 7.412, 10.123], [3.753, 8.504, 6.322], [5.413, 3.723, 5.547], [4.027, 8.128, 8.934], [5.67, 11.17, 1.554], [9.735, 7.6, 5.423], [0.5, 8.383, 1.201], [3.423, 2.921, 9.926], [3.022, 6.001, 6.593], [11.092, 6.331, 3.573], [4.745, 5.761, 1.635], [11.198, 9.853, 9.302], [10.679, 5.982, 0.79], [10.478, 7.616, 7.947], [6.653, 7.875, 9.177], [9.289, 9.676, 7.003], [9.851, 3.474, 10.493], [5.536, 6.478, 6.119], [9.768, 4.724, 7.721], [3.844, 0.423, 9.917], [9.511, 8.205, 11.186], [8.81, 0.459, 5.586], [6.015, 7.627, 2.998], [7.727, 3.095, 7.814], [6.362, 4.31, 11.18], [7.549, 9.105, 1.506], [6.146, 0.055, 3.983], [7.631, 2.906, 1.62], [1.181, 10.663, 2.119], [10.653, 0.464, 7.574], [1.402, 4.515, 2.185], [0.228, 4.636, 9.361], [10.806, 9.005, 3.499], [2.463, 1.776, 1.061], [8.764, 7.367, 2.959], [6.27, 1.28, 6.351], [5.003, 6.408, 10.505]], "Si": [[0.297, 8.365, 8.813], [8.303, 0.46, 9.883], [6.882, 2.807, 0.207], [11.241, 9.645, 2.082], [2.045, 0.744, 2.42], [8.182, 4.607, 7.6], [3.982, 6.949, 5.74], [5.067, 0.648, 2.958], [5.26, 7.971, 10.003], [4.648, 1.854, 9.964], [5.088, 6.213, 3.186], [3.16, 8.882, 7.783], [6.245, 5.165, 5.498], [1.326, 3.052, 1.517], [10.937, 7.419, 0.183], [9.163, 11.277, 7.049], [5.841, 5.717, 0.418], [6.026, 3.312, 4.013], [9.351, 8.105, 6.892], [10.113, 7.562, 3.881], [8.625, 2.7, 2.898], [7.39, 7.56, 2.163], [6.3, 10.101, 0.541], [11.217, 0.199, 9.083], [8.838, 9.548, 0.48], [6.864, 1.716, 7.736]]}}, "structure_relaxed_by_dft": {"cubic_cell_side_angstrom": 11.306, "positions_angstrom": {"Al": [[2.136, 1.977, 10.573], [11.056, 5.166, 2.28], [7.309, 0.978, 4.94]], "B": [[9.421, 2.196, 10.489], [2.738, 0.014, 9.215], [10.758, 2.277, 2.887], [7.255, 7.032, 8.339], [11.208, 3.795, 10.454], [10.973, 4.525, 8.017]], "Ba": [[2.669, 5.378, 8.952], [1.768, 4.597, 4.923], [3.498, 8.926, 2.252]], "N": [[0.952, 3.227, 11.215], [7.751, 10.513, 10.865], [7.579, 2.641, 4.169], [3.479, 0.191, 3.085], [7.987, 2.016, 10.517], [6.232, 5.083, 3.756], [5.2, 9.023, 11.257], [10.175, 3.633, 2.793], [1.489, 0.674, 9.437], [10.013, 0.894, 10.108], [0.883, 1.996, 2.799], [8.013, 0.458, 8.184], [3.79, 6.778, 4.07]], "O": [[5.586, 1.493, 8.788], [9.689, 1.385, 2.896], [5.525, 1.972, 0.078], [9.982, 10.316, 1.3], [7.683, 5.002, 6.157], [7.34, 5.698, 8.659], [3.121, 10.458, 8.225], [1.607, 8.373, 7.896], [5.123, 2.35, 3.043], [7.182, 6.567, 0.902], [7.927, 7.502, 7.254], [0.575, 4.53, 7.069], [0.531, 7.421, 10.079], [3.778, 8.524, 6.369], [5.372, 3.709, 5.514], [3.905, 8.052, 8.99], [5.655, 11.148, 1.524], [9.717, 7.627, 5.381], [0.526, 8.423, 1.15], [3.507, 2.897, 9.867], [2.98, 6.031, 6.589], [11.14, 6.366, 3.56], [4.775, 5.77, 1.648], [11.14, 9.852, 9.297], [10.757, 5.991, 0.768], [10.447, 7.598, 7.926], [6.549, 7.938, 9.077], [9.316, 9.688, 6.976], [9.91, 3.436, 10.689], [5.508, 6.454, 6.155], [9.611, 4.489, 7.893], [3.692, 0.43, 10.191], [9.526, 8.208, 11.173], [8.848, 0.48, 5.555], [6.056, 7.65, 2.993], [7.35, 3.145, 7.945], [6.383, 4.319, 11.183], [7.56, 9.121, 1.47], [6.218, 0.074, 3.925], [7.683, 2.946, 1.616], [1.206, 10.7, 2.083], [10.694, 0.468, 7.553], [1.455, 4.542, 2.185], [0.198, 4.546, 9.351], [10.844, 9.034, 3.468], [2.536, 1.805, 1.095], [8.812, 7.395, 2.902], [6.28, 1.266, 6.299], [5.012, 6.396, 10.505]], "Si": [[0.26, 8.38, 8.775], [8.314, 0.482, 9.853], [6.916, 2.825, 0.215], [11.269, 9.68, 2.045], [2.085, 0.766, 2.434], [8.038, 4.562, 7.681], [3.969, 6.973, 5.751], [5.096, 0.651, 2.936], [5.208, 7.957, 9.99], [4.663, 1.763, 10.037], [5.118, 6.243, 3.198], [3.147, 8.891, 7.815], [6.216, 5.15, 5.514], [1.396, 3.073, 1.517], [10.964, 7.434, 0.151], [9.21, 11.293, 7.012], [5.857, 5.724, 0.417], [6.043, 3.326, 3.991], [9.336, 8.115, 6.859], [10.146, 7.592, 3.851], [8.667, 2.738, 2.902], [7.418, 7.582, 2.138], [6.309, 10.094, 0.505], [11.208, 0.197, 9.083], [8.853, 9.568, 0.438], [6.806, 1.623, 7.733]]}}, "notes_on_the_results": {"known_limit": "Over the 6 cells of amorphous Si₆₈B₁₇Al₉Ba₆ oxynitride with 21% N, 7 of the 38 B atoms have only two neighbours. The learned potential's fast quench often leaves such atoms, so boron's coordination here, and the properties that depend on it, needn't be a real glass's."}, "run_times": ["melt and quench on the learned potential PET-MAD-S 1.6, 6 runs (98 to 100 atoms): 7,029 to 7,538 s each on 4 vCPUs (AMD EPYC).", "r²SCAN+rVV10 relaxation in VASP, 6 runs (98 to 100 atoms): 407 to 1,077 s each on 16 vCPUs (AMD EPYC, Intel Xeon).", "r²SCAN response to a field in VASP, 4 runs (98 to 100 atoms): 693 to 2,227 s each on 16 vCPUs (AMD EPYC, Intel Xeon).", "r²SCAN+rVV10 force constants in VASP, 4 runs (98 to 100 atoms): 488 to 775 s each on 16 vCPUs (AMD EPYC, Intel Xeon).", "r²SCAN+rVV10 elastic constants in VASP, 6 runs (98 to 100 atoms): 681 to 1,216 s each on 16 vCPUs (AMD EPYC, Intel Xeon).", "HSE06 levels in VASP, 4 runs (98 to 100 atoms): 125 to 272 s each on 16 vCPUs (AMD EPYC).", "r²SCAN optical spectrum in VASP, 4 runs (98 to 100 atoms): 367 to 749 s each on 16 vCPUs (AMD EPYC, Intel Xeon).", "r²SCAN response to a field in VASP (again, by damped steps, as the Born charges had missed their sum rule) (100 atoms): 2,161 s on 16 vCPUs (AMD EPYC)."]}